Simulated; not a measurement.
{"series": "AlFI* → AlI* + F*, on the clean faces of conductors", "what_changes": "the face", "about": "These values are gathered from the members' own records, and the series may have further members that aren't given here. A pair of members is compared in the methods that have both. The methods disagree on it if two put it in opposite orders, each by more than any stated margin, and it's otherwise too close to tell if one is within that margin. Signs are counted likewise. A percentage is null where the mean size is within the margin. Agreement between methods doesn't show that they're right.", "quantities": [{"quantity": "the reaction's energy, in eV", "methods_and_checks": ["Plane-wave PAW DFT. rev-vdW-DF2 made the structures and vibrations, from starts that learned potentials proposed, and r²SCAN+rVV10, optB88-vdW and RPBE are single points on those structures. optB88-vdW is close kin to rev-vdW-DF2, so their agreement shows little, and RPBE has no dispersion, so it binds large fragments too weakly. A star marks what is adsorbed. Each fragment is alone in its cell on a clean face, where a film that grows is crowded and rough. Energies are electronic, with no zero-point energy unless they say so. Against 9 binding energies of H, O and small molecules on Ru, Rh and Ir, derived from measurements, the mean absolute error was 0.33 eV (29% of the mean size) in rev-vdW-DF2, 0.49 (43%) in r²SCAN+rVV10, 0.33 (29%) in optB88-vdW and 0.29 (25%) in RPBE. In rev-vdW-DF2, all of them were too strong. RPBE's error is mostly that of NH₃ and two alkanes, which it binds too weakly or not at all. In rev-vdW-DF2, 7 differences between them of over 0.2 eV (0.61 on average) were 25% off, and 100% had the right sign. So rev-vdW-DF2 missed our pass mark (0.2 eV and 25%, with differences under 50% off and 85% right in sign). Trends between faces are barely tested. No measured case had a halogen, a precursor or a large ligand, or was on Mo or a compound. In all 26 whole reactions that were checked against tabulated enthalpies (of metal halides, carbonyls and RuO₄), all four methods put the way from the gaseous precursor to the film too far uphill, by a mean 1.6 to 1.9 eV a molecule (47% to 57% of the mean size). Their spread doesn't show this error, and how it's shared among the steps is unknown."], "members": [{"member": "Al₃Ta(110)", "note": "AlI* moves an atom of the slab by 0.86 Å, so it doesn't simply lie on the face as that was cut.", "rev-vdW-DF2": 0.55, "r²SCAN+rVV10": 0.73, "optB88-vdW": 0.54, "RPBE": 0.6}, {"member": "Al₃Ti(110)", "rev-vdW-DF2": 0.48, "r²SCAN+rVV10": 0.5, "optB88-vdW": 0.48, "RPBE": 0.42}, {"member": "CoAl(110)", "note": "AlFI* is 0.50 eV higher in rev-vdW-DF2 in the lowest pose found with no bond past the usual limit.", "rev-vdW-DF2": 1.36, "r²SCAN+rVV10": 1.4, "optB88-vdW": 1.24, "RPBE": 1.19}, {"member": "D0₂₃-ZrAl₃(110)", "rev-vdW-DF2": 0.23, "r²SCAN+rVV10": 0.18, "optB88-vdW": 0.26, "RPBE": 0.21}, {"member": "IrAl(110)", "rev-vdW-DF2": 0.9, "r²SCAN+rVV10": 1.0, "optB88-vdW": 0.79, "RPBE": 0.66}, {"member": "NiAl(100)", "rev-vdW-DF2": -0.42, "r²SCAN+rVV10": -0.54, "optB88-vdW": -0.46, "RPBE": -0.66}, {"member": "NiAl(110)", "rev-vdW-DF2": 0.75, "r²SCAN+rVV10": 0.84, "optB88-vdW": 0.73, "RPBE": 0.63}, {"member": "Ni₂Al₃(10-11)", "rev-vdW-DF2": -0.28, "r²SCAN+rVV10": -0.42, "optB88-vdW": -0.27, "RPBE": -0.47}, {"member": "RhAl(110)", "note": "AlFI* has a pose 0.37 eV lower in rev-vdW-DF2 that counts as broken, though its Al–I distance is only 3.50 Å, so its energy depends on where a bond is taken to end.", "rev-vdW-DF2": 0.77, "r²SCAN+rVV10": 0.81, "optB88-vdW": 0.71, "RPBE": 0.59}, {"member": "γ-TiAl(110)", "rev-vdW-DF2": 0.34, "r²SCAN+rVV10": 0.4, "optB88-vdW": 0.35, "RPBE": 0.35}], "agreement": {"margin": 0.05, "all methods but RPBE": {"on_each_member's_sign": {"agree": 10, "disagree": 0}, "on_each_pair's_order": {"agree": 44, "disagree": 0, "too_close_to_tell": 1}}, "all methods": {"on_each_member's_sign": {"agree": 10, "disagree": 0}, "on_each_pair's_order": {"agree": 41, "disagree": 0, "too_close_to_tell": 4}}, "r²SCAN+rVV10 against rev-vdW-DF2": {"on_each_member's_sign": {"agree": 10, "disagree": 0}, "on_each_pair's_order": {"agree": 44, "disagree": 0, "too_close_to_tell": 1}, "mean_difference": 0.022, "mean_absolute_difference_as_percent_of_the_mean_size": 13.8, "mean_absolute_difference_in_changes_between_members_as_percent_of_their_mean_size": 18.5}, "optB88-vdW against rev-vdW-DF2": {"on_each_member's_sign": {"agree": 10, "disagree": 0}, "on_each_pair's_order": {"agree": 44, "disagree": 0, "too_close_to_tell": 1}, "mean_difference": -0.031, "mean_absolute_difference_as_percent_of_the_mean_size": 6.7, "mean_absolute_difference_in_changes_between_members_as_percent_of_their_mean_size": 9.4}, "RPBE against rev-vdW-DF2": {"on_each_member's_sign": {"agree": 10, "disagree": 0}, "on_each_pair's_order": {"agree": 41, "disagree": 0, "too_close_to_tell": 4}, "mean_difference": -0.116, "mean_absolute_difference_as_percent_of_the_mean_size": 21.1, "mean_absolute_difference_in_changes_between_members_as_percent_of_their_mean_size": 19.9}}}, {"quantity": "the barrier, as the rise from the reactants to the highest of them, the top and the products, in eV", "methods_and_checks": ["Plane-wave PAW DFT. rev-vdW-DF2 made the structures and vibrations, from starts that learned potentials proposed, and r²SCAN+rVV10, optB88-vdW and RPBE are single points on those structures. optB88-vdW is close kin to rev-vdW-DF2, so their agreement shows little, and RPBE has no dispersion, so it binds large fragments too weakly. A star marks what is adsorbed. Each fragment is alone in its cell on a clean face, where a film that grows is crowded and rough. Energies are electronic, with no zero-point energy unless they say so. Against 15 barriers of small molecules on Ru, Rh, Ir and NiAl, derived from measurements (three are those of functionals that match molecular beams, one of them RPBE), the mean absolute error was 0.41 eV (46% of the mean size) in rev-vdW-DF2, 0.50 (55%) in r²SCAN+rVV10, 0.35 (39%) in optB88-vdW and 0.16 (18%) in RPBE. On average rev-vdW-DF2 put the 7 from the gas 0.56 eV (77%) too low, the 5 splittings on the surface 0.29 eV (31%) too low and the 3 recombinations 0.28 eV (22%) too high. In rev-vdW-DF2, 29 differences between them of over 0.2 eV (0.87 on average) were 58% off, and 86% had the right sign. So rev-vdW-DF2 missed our pass mark (0.2 eV and 25%, with differences under 50% off and 85% right in sign). RPBE met it. Trends between faces are barely tested. No measured case had a halogen, a precursor or a large ligand, or was on Mo or a silicide. In all 26 whole reactions that were checked against tabulated enthalpies (of metal halides, carbonyls and RuO₄), all four methods put the way from the gaseous precursor to the film too far uphill, by a mean 1.6 to 1.9 eV a molecule (47% to 57% of the mean size). Their spread doesn't show this error, and how it's shared among the steps is unknown."], "members": [{"member": "Al₃Ta(110)", "note": "AlI* moves an atom of the slab by 0.86 Å, so it doesn't simply lie on the face as that was cut.", "rev-vdW-DF2": 0.66, "r²SCAN+rVV10": 0.75, "optB88-vdW": 0.67, "RPBE": 0.63}, {"member": "Al₃Ti(110)", "rev-vdW-DF2": 0.57, "r²SCAN+rVV10": 0.66, "optB88-vdW": 0.57, "RPBE": 0.54}, {"member": "CoAl(110)", "note": "AlFI* is 0.50 eV higher in rev-vdW-DF2 in the lowest pose found with no bond past the usual limit.", "rev-vdW-DF2": 1.49, "r²SCAN+rVV10": 1.6, "optB88-vdW": 1.36, "RPBE": 1.3}, {"member": "D0₂₃-ZrAl₃(110)", "rev-vdW-DF2": 0.5, "r²SCAN+rVV10": 0.56, "optB88-vdW": 0.5, "RPBE": 0.43}, {"member": "IrAl(110)", "rev-vdW-DF2": 1.07, "r²SCAN+rVV10": 1.09, "optB88-vdW": 1.02, "RPBE": 1.01}, {"member": "NiAl(100)", "rev-vdW-DF2": 0.29, "r²SCAN+rVV10": 0.33, "optB88-vdW": 0.27, "RPBE": 0.45}, {"member": "NiAl(110)", "rev-vdW-DF2": 0.76, "r²SCAN+rVV10": 0.89, "optB88-vdW": 0.74, "RPBE": 0.68}, {"member": "Ni₂Al₃(10-11)", "rev-vdW-DF2": 0.37, "r²SCAN+rVV10": 0.24, "optB88-vdW": 0.37, "RPBE": 0.29}, {"member": "RhAl(110)", "note": "AlFI* has a pose 0.37 eV lower in rev-vdW-DF2 that counts as broken, though its Al–I distance is only 3.50 Å, so its energy depends on where a bond is taken to end.", "rev-vdW-DF2": 0.95, "r²SCAN+rVV10": 1.1, "optB88-vdW": 0.87, "RPBE": 0.8}, {"member": "γ-TiAl(110)", "rev-vdW-DF2": 0.54, "r²SCAN+rVV10": 0.63, "optB88-vdW": 0.54, "RPBE": 0.49}], "agreement": {"margin": 0.05, "all methods but RPBE": {"on_each_member's_sign": {"agree": 10, "disagree": 0}, "on_each_pair's_order": {"agree": 41, "disagree": 1, "too_close_to_tell": 3}}, "all methods": {"on_each_member's_sign": {"agree": 10, "disagree": 0}, "on_each_pair's_order": {"agree": 38, "disagree": 1, "too_close_to_tell": 6}}, "r²SCAN+rVV10 against rev-vdW-DF2": {"on_each_member's_sign": {"agree": 10, "disagree": 0}, "on_each_pair's_order": {"agree": 41, "disagree": 1, "too_close_to_tell": 3}, "mean_difference": 0.065, "mean_absolute_difference_as_percent_of_the_mean_size": 12.6, "mean_absolute_difference_in_changes_between_members_as_percent_of_their_mean_size": 19.9}, "optB88-vdW against rev-vdW-DF2": {"on_each_member's_sign": {"agree": 10, "disagree": 0}, "on_each_pair's_order": {"agree": 43, "disagree": 0, "too_close_to_tell": 2}, "mean_difference": -0.029, "mean_absolute_difference_as_percent_of_the_mean_size": 4.3, "mean_absolute_difference_in_changes_between_members_as_percent_of_their_mean_size": 11.5}, "RPBE against rev-vdW-DF2": {"on_each_member's_sign": {"agree": 10, "disagree": 0}, "on_each_pair's_order": {"agree": 39, "disagree": 1, "too_close_to_tell": 5}, "mean_difference": -0.058, "mean_absolute_difference_as_percent_of_the_mean_size": 12.5, "mean_absolute_difference_in_changes_between_members_as_percent_of_their_mean_size": 23.2}}}]}